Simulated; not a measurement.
{"property": "adsorption energy", "adsorbate": "Hf(OtBu)4", "adsorbate_name": "tetrakis(tert-butoxo)hafnium", "adsorbate_formula": "C16H36HfO4", "surface": "TiN(111), with a full layer of NH in the places of the next N", "series": ["Adsorption of compounds of Hf on TiN(111), with a full layer of NH in the places of the next N, changing the ligands", "Adsorption of Hf(OtBu)4 on TiN(111), changing how the surface is ended"], "definition": "The energy of the slab with one adsorbate, less those of the relaxed clean slab and the free adsorbate, so that a negative one means binding. It has no zero-point, thermal or spin–orbit term.", "method": "Plane-wave PAW DFT, with a dipole correction and Gaussian smearing of 0.2 eV, extrapolated to none. r²SCAN+rVV10 relaxed the slabs at a cutoff of 570 eV with a shifted 2×2 mesh, and their energies are single points with a shifted 3×3 mesh. rev-vdW-DF2 and vdW-DF2 each relaxed the lowest structure and its references again, with no search of its own (so a looser form may be lower in it) and with the slab scaled to its own lattice, at 510 eV (570 for vdW-DF2). The free adsorbate is in a box, at Γ with 0.01 eV of smearing, relaxed from a conformer that the learned potential OrbMol chose. The DFT code's cutoffs are the middle of a smooth edge, and its single points have its search for lower electronic states. The slab's runs have no spin.", "slab": "The slab was cut from the bulk crystal, with 7 atomic layers, of which 4 are Ti. The lowest 3 are held at the bulk's places. A held layer of O covers its back. Its pattern was then repeated in a wider cell. Its cell has 76 Ti, 76 N, 19 H and 19 O, and one adsorbate on one side, which is 0.68 per nm².", "search": "The learned potential PET-MAD with D3 and another learned potential proposed poses from 240 starts and 48 further moves. DFT took a few steps in 10 trials, and went on to relax 4. The search was for the whole molecule, and didn't look for its reactions, whose products may lie much lower. Starts were put in contact, so a barrier may lie between the gas and a structure here.", "known_errors": "This sort of face wasn't checked against measurements. On others r²SCAN+rVV10 mostly bound small adsorbates too strongly, with mean errors of 23% for atoms, radicals and CO on bare metals, 31% for other molecules there and 41% on bare conducting compounds. Against the RPA on its own structures, on Cu, Ru, Mo and TiN, r²SCAN+rVV10 bound molecules more strongly by 0.42 eV on average (44%, in 38 cases), and atoms and radicals by 0.45 eV (12%, in 17). rev-vdW-DF2 did so by 21% and 13%. In 70 random cases, two searches that were at least as thorough as this one differed by over 0.05 eV in five (by up to 1.2 eV, or about 50%), and in a sixth only one of them found a minimum with the molecule whole. So a lower structure is missed in a few per cent or more. In 25 cases, 1.3 to 2 times the area moved the energy by 0.02 eV on average (1%), and 0.19 at most. On ten metallic faces two more held layers moved CO's and O's energies by 0.06 eV on average (2%), and by 0.13 at most.", "notes": ["The full, ordered layer is an idealised ending."], "adsorption_energy_eV": {"r²SCAN+rVV10": -1.07, "rev-vdW-DF2": -0.89, "vdW-DF2": -0.95}, "agreement": "The 3 functionals agree on the sign. They span 0.18 eV, or 17% of r²SCAN+rVV10's value.", "log10_of_the_desorption_rate_per_s": {"about": "Only an estimate, which takes the binding energy for the barrier. Its prefactor of 1e16 per second is assumed, and could be off by two or three powers of ten. Each 0.1 eV of error in the energy is about another, and r²SCAN+rVV10 mostly binds too strongly, so the true rate is probably higher, and may lie outside the range. A reaction may come first.", "150 °C": {"r²SCAN+rVV10": 3, "range_over_the_functionals": [3, 5]}, "300 °C": {"r²SCAN+rVV10": 7, "range_over_the_functionals": [7, 8]}}, "in_r²SCAN+rVV10": {"geometry": {"about": "A bond here is a distance within 0.4 Å of the sum of two covalent radii, or 0.3 Å with H.", "binding": "No atom of it is within bonding distance of the surface, and it has no ordinary hydrogen bond.", "pair_that_comes_nearest_to_a_bond_ang": {"adsorbate H to surface H": 2.02}, "height_of_its_lowest_C_over_the_outermost_N_ang": 3.19, "its_most_changed_bonds_free_and_adsorbed_ang": {"Hf–O": [[1.919, 1.932], [1.919, 1.932], [1.919, 1.932], [1.92, 1.908]]}, "largest_move_in_the_slab_but_for_H_ang": {"Ti": 0.02}, "shortest_distance_to_its_periodic_images_ang": 3.67}, "parts_of_the_energy_eV": {"straining_the_slab": 0.04, "straining_the_adsorbate": 0.06, "between_its_periodic_images_without_the_slab": -0.04, "joining_the_two_in_those_shapes": -1.13}, "rVV10's_term_within_the_whole_eV": -0.93, "bader_charges_e": {"net_on_the_adsorbate's_atoms": -0.01}, "dipole_of_the_free_adsorbate_debye": 0.23, "work_function_clean_and_covered_eV": [2.49, 2.21], "other_relaxed_structures": [{"binding": "No atom of it is within bonding distance of the surface, and it has no ordinary hydrogen bond.", "energy_from_the_same_zero_eV": -1.04}], "structure": {"about": "In Å, from the slab's nearest atom, with z along the outward normal.", "cell_ang": [[13.02, 0.0, 0.0], [-6.51, 11.276, 0.0], [0.0, 0.0, 34.0]], "adsorbate": ["Hf -2.10 2.69 3.51", "C -5.99 3.94 2.40", "C -4.73 4.57 2.98", "C -4.94 4.93 4.45", "C -4.32 5.80 2.18", "O -3.68 3.62 2.89", "H -6.83 4.63 2.45", "H -5.83 3.67 1.35", "H -6.25 3.04 2.96", "H -5.18 4.04 5.03", "H -5.75 5.65 4.56", "H -4.03 5.37 4.86", "H -3.41 6.23 2.59", "H -5.11 6.56 2.20", "H -4.14 5.52 1.14", "C -3.32 1.92 7.31", "C -2.10 2.69 6.83", "C -0.82 2.00 7.30", "C -2.14 4.13 7.31", "O -2.10 2.69 5.41", "H -3.28 0.89 6.97", "H -3.38 1.92 8.40", "H -4.23 2.38 6.92", "H -0.79 1.95 8.39", "H -0.76 0.99 6.91", "H 0.06 2.56 6.96", "H -1.29 4.69 6.91", "H -3.06 4.61 6.97", "H -2.11 4.18 8.40", "C -2.63 -0.88 4.44", "C -2.42 -0.52 2.98", "C -1.25 -1.30 2.39", "C -3.69 -0.77 2.17", "O -2.12 0.86 2.89", "H -2.86 -1.94 4.56", "H -1.74 -0.64 5.02", "H -3.47 -0.30 4.85", "H -0.34 -1.09 2.95", "H -1.10 -1.03 1.35", "H -1.44 -2.38 2.45", "H -3.97 -1.83 2.20", "H -4.52 -0.18 2.58", "H -3.54 -0.48 1.13", "C 0.92 5.44 2.40", "C 0.84 4.03 2.98", "C 1.25 4.04 4.45", "C 1.70 3.07 2.18", "O -0.51 3.60 2.89", "H 1.94 5.83 2.45", "H 0.61 5.43 1.35", "H 0.27 6.12 2.95", "H 2.28 4.39 4.56", "H 1.18 3.03 4.86", "H 0.60 4.70 5.03", "H 2.75 3.37 2.20", "H 1.36 3.04 1.14", "H 1.62 2.06 2.60"], "nearest_atoms_of_the_slab": ["H 0.00 0.00 0.00", "H -5.50 2.20 0.00", "H -0.84 5.86 0.00", "H -3.46 7.11 -0.01", "H -5.26 -0.69 -0.01", "H 2.39 1.65 -0.01", "H 2.08 4.70 -0.01", "H -2.47 -1.94 -0.01", "H -5.94 5.31 -0.01", "H -2.75 1.17 0.00", "H -3.11 4.01 0.00", "H -0.47 2.89 0.01", "N -3.48 7.05 -1.02", "N -5.21 -0.68 -1.02", "N 2.34 1.70 -1.02", "N -0.05 -0.08 -1.01", "N -5.54 2.29 -1.01", "N -0.75 5.86 -1.01", "N -2.80 1.11 -1.01", "N -3.14 4.07 -1.01", "H 1.65 7.63 0.00", "N -2.46 -1.87 -1.02", "N 2.00 4.67 -1.02", "H 0.29 -3.04 0.00", "N -0.41 2.89 -1.01", "N -5.89 5.27 -1.02", "H -8.27 3.47 0.00", "N 1.66 7.64 -1.01"]}}, "as_the_other_functionals_relaxed_it": {"rev-vdW-DF2": {"lattice_longer_by_percent": 0.1, "distance_from_its_H_to_H_ang": 2.06}, "vdW-DF2": {"lattice_longer_by_percent": 2.5, "distance_from_its_H_to_H_ang": 2.08}}, "orbital_levels_from_the_vacuum_eV": {"about": "An empty level within 1.2 eV of the vacuum is left out.", "r²SCAN+rVV10": {"free_adsorbate": {"highest_filled": -6.15}}}, "runs_below": "They are those on the slab with its adsorbate, and any that ran out of memory. The references' had like inputs, and are left out with their warnings. The first steps were stopped after six on purpose, which the DFT code can call a failure.", "run_times": ["relaxations with a learned potential, and not DFT (247 atoms): 78 s on one shared H100.", "search for poses with the learned potential PET-MAD-S 1.6.0 and D3 (247 atoms): 7,631 s on 16 vCPUs (AMD EPYC).", "run in the DFT code that needed more memory, 7 runs: 52 to 884 s each on 8 vCPUs (AMD EPYC, Intel Xeon).", "r²SCAN+rVV10 first steps from several poses in the DFT code, 3 runs (247 atoms): 1,481 to 2,867 s each on 16 vCPUs (AMD EPYC, Intel Xeon).", "r²SCAN+rVV10 relaxation, 2 runs (247 atoms): 184 to 510 s each on 16 vCPUs (AMD EPYC, Intel Xeon).", "r²SCAN+rVV10 single point, 3 runs (247 atoms): 705 to 1,283 s each on 32 vCPUs (Intel Xeon).", "rev-vdW-DF2 relaxation (247 atoms): 553 s on 16 vCPUs (Intel Xeon).", "rev-vdW-DF2 single point (247 atoms): 383 s on 32 vCPUs (Intel Xeon).", "vdW-DF2 relaxation (247 atoms): 930 s on 16 vCPUs (AMD EPYC).", "vdW-DF2 single point (247 atoms): 200 s on 32 vCPUs (AMD EPYC)."]}